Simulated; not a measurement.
{"formula": "Pu(OH)2Br", "space_group": "P2_1/m", "property": "band gap", "method": {"name": "HSE06, without phonons or spin–orbit coupling", "program": "dft", "known_error": "We have no test on such magnets, and in our tests on four magnetic dioxides of actinides HSE06 missed the measured gap by 0.3 eV on average."}, "notes": ["Whether the gap is direct is judged in the zone of the magnetic cell, which is twice as large as the crystal's primitive cell and folds its bands.", "Spin–orbit coupling, which is left out, splits a partly filled f shell, and may change this gap markedly.", "The remaining notes are on the crystal's structure and ground state.", "A partly filled 5f shell has several states in r²SCAN, and a calculation can end in one that is up to 0.1 eV per atom above the lowest, with another gap and another ranking of the magnetic orders.", "r²SCAN puts the filled 5f levels of plutonium too high and the empty ones too low, so the real gap may be much wider than r²SCAN's, as it was by 1.5 to 2 eV in our tests of three dioxides.", "r²SCAN can choose the wrong magnetic order, or give one to a crystal that really has none."], "caution": "The crystal's structure or ground state is in some doubt; see the notes after the results.", "structure": {"cell": {"a": 6.271, "b": 3.944, "c": 7.104, "beta": 113.03}, "sites": [["Pu", "2e", 0.1873, 0.25, 0.3726], ["O", "2e", 0.072, 0.25, 0.6576], ["O", "2e", 0.6053, 0.25, 0.4306], ["H", "2e", 0.1957, 0.25, 0.7924], ["H", "2e", 0.6123, 0.25, 0.2969], ["Br", "2e", 0.7332, 0.25, 0.9435]], "relaxed_in": "r²SCAN", "starting_structure": "a calculated one, made by putting other elements into a structure from the Materials Project or the Crystallography Open Database and relaxing it with the learned potential PET-OMat"}, "values": {"band_gap_eV": 3.29, "gap_type": "direct", "least_direct_gap_eV": 3.29, "band_gap_with_spin_orbit_eV": null}, "ground_state": {"method": "r²SCAN", "program": "dft", "energy_above_hull_meV_per_atom": 0, "band_gap_eV": 0.79, "band_gap_with_spin_orbit_eV": 0.54, "magnetic_order": "antiferromagnetic", "kind_of_order_is_decided_in_this_method": false}, "notes_on_the_results": {"notes": ["HSE06 with spin–orbit coupling isn't set up here for magnets. The change that the coupling makes in r²SCAN would leave a gap of 3.04 eV, but what it does to this partly filled shell there needn't hold in HSE06.", "The remaining notes are on the crystal's structure and ground state.", "The ground state's moments on plutonium are the spins alone, without the orbital moments that spin–orbit coupling brings. The real moments on plutonium, and their order, may be quite different, or they may vanish.", "The magnetic order is undecided, since the lowest states are too close to rank with confidence.", "The gap depends on the order: in r²SCAN and on the same k-points, another state, with a net moment of 5.0 μB per formula unit, has a gap that is 0.12 eV narrower."]}, "run_times": {"this_property": ["HSE06 single point with band energies, 2 runs (24 atoms, 30 k-points, bands at 7 k-points, spin-polarised): 4.8 to 5.8 min each on 16 vCPUs (Intel Xeon).", "PBEsol+U single point, 2 runs (24 atoms, 8 k-points, spin-polarised): 13 to 19 s each on 4 vCPUs (Intel Xeon).", "PBEsol+U search for the lowest filling of the orbitals (24 atoms, 8 k-points, spin-polarised, light settings): 58 s on 4 vCPUs (Intel Xeon).", "Together these used 2.9 vCPU-hours."]}}